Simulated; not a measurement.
{"formula": "BaBi2S4", "space_group": "P-6", "property": "electric field gradients and quadrupole couplings", "method": {"name": "r²SCAN+rVV10", "program": "dft", "known_error": "In our tests on 74 crystals, 83 quadrupole couplings of various elements lay typically 10% from the measured ones, and within 25% four times in five, though small ones can be far off."}, "notes": ["The gradients are for atoms at rest. Vzz is the tensor's principal value of largest size. A coupling is the size of eQVzz/h, for the isotope's tabulated quadrupole moment Q (Stone, IAEA, INDC(NDS)-0833, 2021, and for Bi arXiv:2503.19488). A site's number counts its element's sites in the structure's order. The gradients are calculated with harder PAW data than usual, which can change the gradients at elements other than Bi by about a tenth.", "Spin–orbit coupling is left out, which can move the gradients at and beside Bi. In our tests it moved some heavy elements' by next to nothing, and Bi's in Bi₂Se₃ by over half.", "The remaining notes are on the crystal's structure and ground state.", "Without spin–orbit coupling, the gap in r²SCAN+rVV10 of a compound of Pb, Bi or Po can be far wider than the real one, as it is in PbTe and Bi₂Te₃.", "With spin–orbit coupling a gap in r²SCAN+rVV10 is usually too narrow, so it needn't be nearer the real one than the gap without."], "caution": "Some of these results are doubtful; see the notes after them.", "structure": {"cell": {"a": 21.757, "c": 4.137}, "sites": [["Ba", "1a", 0, 0, 0], ["Ba", "1c", "1/3", "2/3", 0], ["Ba", "1f", "2/3", "1/3", 0.5], ["Ba", "3j", 0.0965, 0.2524, 0], ["Ba", "3k", 0.5121, 0.4272, 0.5], ["Bi", "3j", 0.1341, 0.4757, 0], ["Bi", "3j", 0.3017, 0.2924, 0], ["Bi", "3j", 0.4494, 0.2264, 0], ["Bi", "3k", 0.1371, 0.6716, 0.5], ["Bi", "3k", 0.2174, 0.1053, 0.5], ["Bi", "3k", 0.3672, 0.0411, 0.5], ["S", "3j", 0.0308, 0.5999, 0], ["S", "3j", 0.1694, 0.1514, 0], ["S", "3j", 0.2291, 0.7336, 0], ["S", "3j", 0.2904, 0.0649, 0], ["S", "3j", 0.4397, 0.0178, 0], ["S", "3j", 0.56, 0.3491, 0], ["S", "3k", 0.0178, 0.1246, 0.5], ["S", "3k", 0.0883, 0.7702, 0.5], ["S", "3k", 0.0988, 0.3715, 0.5], ["S", "3k", 0.1912, 0.578, 0.5], ["S", "3k", 0.3754, 0.2653, 0.5], ["S", "3k", 0.4985, 0.1824, 0.5]], "relaxed_in": "r²SCAN+rVV10", "starting_structure": "a calculated one from the Materials Project"}, "values": {"sites": {"Ba1": {"Vzz_1e21_V_per_m2": 2.76, "asymmetry": 0.0, "isotope": "137Ba", "quadrupole_coupling_size_MHz": 15.8, "highest_NQR_line_MHz": 7.88}, "Ba2": {"Vzz_1e21_V_per_m2": 11.6, "asymmetry": 0.0, "isotope": "137Ba", "quadrupole_coupling_size_MHz": 66.1, "highest_NQR_line_MHz": 33.0}, "Ba3": {"Vzz_1e21_V_per_m2": 2.16, "asymmetry": 0.0, "isotope": "137Ba", "quadrupole_coupling_size_MHz": 12.3, "highest_NQR_line_MHz": 6.17}, "Ba4": {"Vzz_1e21_V_per_m2": 3.44, "asymmetry": 0.44, "isotope": "137Ba", "quadrupole_coupling_size_MHz": 19.6, "highest_NQR_line_MHz": 10.1}, "Ba5": {"Vzz_1e21_V_per_m2": -3.21, "asymmetry": 0.4, "isotope": "137Ba", "quadrupole_coupling_size_MHz": 18.3, "highest_NQR_line_MHz": 9.4}, "Bi1": {"Vzz_1e21_V_per_m2": -11.7, "asymmetry": 0.43, "Vzz_axis": "at right angles to c (towards a neighbouring S)", "isotope": "209Bi", "quadrupole_coupling_size_MHz": 120, "highest_NQR_line_MHz": 19.6}, "Bi2": {"Vzz_1e21_V_per_m2": -13.9, "asymmetry": 0.11, "Vzz_axis": "at right angles to c (towards a neighbouring S)", "isotope": "209Bi", "quadrupole_coupling_size_MHz": 142, "highest_NQR_line_MHz": 23.6}, "Bi3": {"Vzz_1e21_V_per_m2": -35.3, "asymmetry": 0.0, "Vzz_axis": "at right angles to c (towards a neighbouring S)", "isotope": "209Bi", "quadrupole_coupling_size_MHz": 360, "highest_NQR_line_MHz": 60.0}, "Bi4": {"Vzz_1e21_V_per_m2": 4.09, "asymmetry": 0.24, "Vzz_axis": "at right angles to c", "isotope": "209Bi", "quadrupole_coupling_size_MHz": 41.8, "highest_NQR_line_MHz": 6.93}, "Bi5": {"Vzz_1e21_V_per_m2": -35.0, "asymmetry": 0.0, "Vzz_axis": "at right angles to c (towards a neighbouring S)", "isotope": "209Bi", "quadrupole_coupling_size_MHz": 357, "highest_NQR_line_MHz": 59.5}, "Bi6": {"Vzz_1e21_V_per_m2": -12.9, "asymmetry": 0.17, "Vzz_axis": "at right angles to c (towards a neighbouring S)", "isotope": "209Bi", "quadrupole_coupling_size_MHz": 132, "highest_NQR_line_MHz": 21.9}, "S1": {"Vzz_1e21_V_per_m2": 3.53, "asymmetry": 0.01, "isotope": "33S", "quadrupole_coupling_size_MHz": 5.92, "highest_NQR_line_MHz": 2.96}, "S2": {"Vzz_1e21_V_per_m2": 4.76, "asymmetry": 0.86, "isotope": "33S", "quadrupole_coupling_size_MHz": 7.99, "highest_NQR_line_MHz": 4.46}, "S3": {"Vzz_1e21_V_per_m2": -8.89, "asymmetry": 0.36, "isotope": "33S", "quadrupole_coupling_size_MHz": 14.9, "highest_NQR_line_MHz": 7.62}, "S4": {"Vzz_1e21_V_per_m2": -7.63, "asymmetry": 0.04, "isotope": "33S", "quadrupole_coupling_size_MHz": 12.8, "highest_NQR_line_MHz": 6.4}, "S5": {"Vzz_1e21_V_per_m2": 3.23, "asymmetry": 0.86, "isotope": "33S", "quadrupole_coupling_size_MHz": 5.41, "highest_NQR_line_MHz": 3.02}, "S6": {"Vzz_1e21_V_per_m2": 11.5, "asymmetry": 0.24, "isotope": "33S", "quadrupole_coupling_size_MHz": 19.3, "highest_NQR_line_MHz": 9.76}, "S7": {"Vzz_1e21_V_per_m2": 11.2, "asymmetry": 0.29, "isotope": "33S", "quadrupole_coupling_size_MHz": 18.8, "highest_NQR_line_MHz": 9.52}, "S8": {"Vzz_1e21_V_per_m2": 2.2, "asymmetry": 0.32, "isotope": "33S", "quadrupole_coupling_size_MHz": 3.7, "highest_NQR_line_MHz": 1.88}, "S9": {"Vzz_1e21_V_per_m2": 2.14, "asymmetry": 0.53, "isotope": "33S", "quadrupole_coupling_size_MHz": 3.59, "highest_NQR_line_MHz": 1.88}, "S10": {"Vzz_1e21_V_per_m2": -2.98, "asymmetry": 0.35, "isotope": "33S", "quadrupole_coupling_size_MHz": 5.0, "highest_NQR_line_MHz": 2.55}, "S11": {"Vzz_1e21_V_per_m2": -7.68, "asymmetry": 0.05, "isotope": "33S", "quadrupole_coupling_size_MHz": 12.9, "highest_NQR_line_MHz": 6.44}, "S12": {"Vzz_1e21_V_per_m2": 5.0, "asymmetry": 0.83, "isotope": "33S", "quadrupole_coupling_size_MHz": 8.39, "highest_NQR_line_MHz": 4.65}}}, "ground_state": {"method": "r²SCAN+rVV10", "program": "dft", "energy_above_hull_meV_per_atom": 0, "magnetic_order": "none"}, "notes_on_the_results": {"notes": ["By Löwdin's projections, Bi2's p orbital along the axis of Vzz holds 0.74 electrons, and the two across it 0.71 each on average; Bi3's p orbital along the axis of Vzz holds 0.79 electrons, and the two across it 0.71 each on average; Bi5's p orbital along the axis of Vzz holds 0.79 electrons, and the two across it 0.71 each on average. These counts move charge from anions to cations, so they compare only between sites with like neighbours, and to about 0.03 electron. In our tests an imbalance of under 0.2 electron followed the gradient poorly.", "Where the asymmetry is near 1, Vzz's sign and axis say little.", "The remaining notes are on the crystal's structure and ground state.", "The ground state's band edges weren't searched for again with spin–orbit coupling, so its gap with that may be too wide."]}, "run_times": {"this_property": ["r²SCAN+rVV10 single point with electric field gradients (63 atoms, 36 k-points, 800 eV cutoff): 7.7 min on 16 vCPUs (AMD EPYC).", "r²SCAN+rVV10 single point (63 atoms, 36 k-points): 3.2 min on 16 vCPUs (Intel Xeon).", "Together these used 2.9 vCPU-hours."]}}